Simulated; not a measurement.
{"formula": "BaMg10Ag2", "space_group": "Fmmm", "property": "Bader charges", "method": {"name": "r²SCAN, with Bader's analysis of the density", "program": "our DFT code", "known_error": "In our tests on over 100 crystals, our DFT code's and VASP's mean charges of an element differed by 0.01 e in the median, and by about 0.3 e at most, in perchlorates, where our DFT code's match a calculation with all the electrons."}, "notes": ["A Bader charge is not an oxidation state: in a salt it's usually smaller, and in an alloy it also counts how the atoms share the space.", "Our own script averages the atoms' charges, and gives any maximum of the density on a bond between two like atoms of a non-metal or metalloid to those atoms.", "Electrons between the atoms, as in an electride, count as an atom's unless the density has a maximum there."], "caution": "Some of these results are doubtful; see the notes after them.", "values": {"mean_charges_e": {"Ba": 1.01, "Mg": null, "Ag": -2.48}, "mean_basin_volumes_Å3": {"Ba": 30.4, "Mg": 17.3, "Ag": 42.5}, "electrons_outside_the_atoms_per_formula_unit": null}, "structure": {"cell": {"a": 5.765, "b": 14.499, "c": 14.811}, "sites": [["Ba", "4a", 0, 0, 0], ["Mg", "8e", 0.25, 0.25, 0], ["Mg", "16m", 0, 0.107, 0.3821], ["Mg", "16m", 0, 0.171, 0.1815], ["Ag", "8d", 0.25, 0, 0.25]], "relaxed_in": "r²SCAN", "starting_structure": "a calculated one from the Alexandria database"}, "ground_state": {"method": "r²SCAN", "program": "our DFT code", "energy_above_hull_meV_per_atom": 38, "magnetic_order": "none"}, "notes_on_the_results": {"notes": ["The density has maxima away from the nuclei, whose 2.09 electrons per formula unit belong to no atom.", "Some are so faint that a small change of the density could remove them. Mg has +0.60 e with them and about +0.40 without, so its charge is not settled.", "The basins leave out 7% of the cell, where the density is under 0.001 electrons per bohr³ or belongs to no atom."]}, "run_times": {"this_property": ["Our DFT code, r²SCAN single point with Bader charges (13 atoms, 320 k-points): 18 s on 16 vCPUs (AMD EPYC)."]}}